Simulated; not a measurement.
{"formula": "AgCuIn2S4", "space_group": "I-42m", "property": "point defect", "of": {"defect": "Ag on Cu's site"}, "method": {"name": "HSE06 supercell at one k-point, with the atoms held where r²SCAN left them after a search in PBEsol, and corrected for its size", "program": "VASP 6.6.1, with our DFT code for the band gap and the permittivities, and pydefect 0.10.1 for the correction"}, "notes": ["Charges from +2 to −2 were calculated, in a supercell of 48 atoms whose images lie 10.6 Å apart. There, at one mean-value k-point, away from Γ, VASP relaxed 14 defect structures with PBEsol, and then, with r²SCAN, the best at each charge that the defect held. A relaxation stops, often at its first step in the second functional, once it is predicted to gain under 4 meV more in the first or 8 meV in the second, and that gain is counted. One that runs out of steps may have up to 50 meV left. The size correction (after Kumagai and Oba) uses a static permittivity of 9.9 to 11.2 by axis, from our DFT code's perturbation theory with r²SCAN. That functional gives this crystal a direct gap of only 0.31 eV, so the permittivity is a rough one, from a coarse k-mesh that avoids the points of high symmetry.", "VASP then ran HSE06 on one of the defect's structures and on the perfect cell, with the atoms held. Those are the states that were stable in r²SCAN or might become so, with any other spin that lay lowest in PBEsol but that neither of the two could hold, and the hybrid hasn't tested any other charge. The valence-band top is the perfect cell's highest level, moved by r²SCAN's step from its k-point to the true top, and the gap of 1.1 eV is HSE06's by our DFT code.", "Where Ag has a partly filled d or f shell, its levels are less sure, since its structures and spins come from semilocal functionals, and a hybrid too can misplace such a shell.", "An electron that might trap itself beside it wasn't sought. Only the nearest neighbours are listed, so longer bonds may be left out.", "The remaining notes are on the crystal's structure and ground state.", "r²SCAN puts Cu's and Ag's filled d levels too high, so such a compound's gap is typically 0.6 to 1.1 eV too narrow, and can close."], "structure": {"cell": {"a": 5.681, "c": 11.296}, "sites": [["Ag", "2a", 0, 0, 0], ["Cu", "2b", 0, 0, 0.5], ["In", "4d", 0, 0.5, 0.25], ["S", "8i", 0.2316, 0.2316, 0.3803]], "relaxed_in": "r²SCAN", "starting_structure": "a calculated one from the Alexandria database"}, "values": {"host_band_gap_eV": 1.08, "stable_charges": [0], "transition_levels": []}, "ground_state": {"method": "r²SCAN", "program": "our DFT code", "energy_above_hull_meV_per_atom": 6, "magnetic_order": "none"}, "notes_on_the_results": {"notes": ["The defect is neutral at every Fermi level, with no level found in the gap. No positive state was found to be stable in the gap. No negative state was found to be stable in the gap.", "Counting from the valence-band top, the study from r²SCAN's energies, in the same gap, has no level in the gap.", "At a charge of 0, it has 4 S at 2.49 Å, where Cu had 4 S at 2.30 Å."], "on_the_method": {"known_error": "This sort of defect wasn't checked systematically, but donors' levels deeper than 0.1 eV were 0.3 eV from measured ones on average, and anion vacancies' 0.5 eV."}}, "run_times": {"this_property": ["Our DFT code, r²SCAN single point (8 atoms, 75 k-points): 7 s on 4 vCPUs (AMD EPYC).", "Our DFT code, HSE06 single point (8 atoms, 75 k-points): 29 s on 16 vCPUs (AMD EPYC).", "Our DFT code, r²SCAN single point with band energies (8 atoms, 5×5×5 k-mesh, bands at 4 k-points): 8 s on 4 vCPUs (AMD EPYC).", "Our DFT code, r²SCAN DFPT permittivity and Born charges with their ground state (8 atoms, 75 k-points): 9.4 min on 4 vCPUs (AMD EPYC).", "Our DFT code, r²SCAN DFPT Γ-point phonons with their ground state (8 atoms, 75 k-points): 7.6 min on 16 vCPUs (AMD EPYC).", "pydefect, finite-size charge corrections, 11 runs: 1 to 4 s each on 4 vCPUs (AMD EPYC), summing to 23 s.", "Its runs, timed or not, include those on the perfect crystal, and the semilocal search for the defect's structures."]}}